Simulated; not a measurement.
{"formula": "Ba2YTaO6", "space_group": "Fm-3m", "property": "electric field gradients and quadrupole couplings", "method": {"name": "r²SCAN", "program": "dft", "known_error": "In our tests on 74 crystals, 83 quadrupole couplings of various elements lay typically 10% from the measured ones, and within 25% four times in five, though small ones can be far off."}, "notes": ["The gradients are for atoms at rest. Vzz is the tensor's principal value of largest size. A coupling is the size of eQVzz/h, for the isotope's tabulated quadrupole moment Q (Stone, IAEA, INDC(NDS)-0833, 2021).", "Spin–orbit coupling is left out, which can move the gradients at and beside Ta. In our tests it moved some heavy elements' by next to nothing, and Bi's in Bi₂Se₃ by over half.", "The remaining notes are on the crystal's structure and ground state.", "In a wide-gap oxide of Ti, V, Nb, Ta, Mo or W, the gap in r²SCAN is typically 0 to 15% below the measured edge of absorption, by our tests."], "values": {"sites": {"Ba": {"Vzz_1e21_V_per_m2": 0.0}, "Y": {"Vzz_1e21_V_per_m2": 0.0}, "Ta": {"Vzz_1e21_V_per_m2": 0.0}, "O": {"Vzz_1e21_V_per_m2": -0.89, "asymmetry": 0.0, "Vzz_axis": "along ⟨100⟩ (towards a neighbouring Ta)", "isotope": "17O", "quadrupole_coupling_size_MHz": 0.55, "highest_NQR_line_MHz": 0.165}}}, "structure": {"cell": {"a": 8.458}, "sites": [["Ba", "8c", 0.25, 0.25, 0.25], ["Y", "4a", 0, 0, 0], ["Ta", "4b", 0.5, 0.5, 0.5], ["O", "24e", 0.2643, 0, 0]], "relaxed_in": "r²SCAN", "starting_structure": "a calculated one from the Materials Project"}, "ground_state": {"method": "r²SCAN", "program": "dft", "energy_above_hull_meV_per_atom": 0, "magnetic_order": "none"}, "notes_on_the_results": {"notes": ["By Löwdin's projections, O's p orbital along the axis of Vzz holds 1.66 electrons, and the two across it 1.67 each on average. These counts move charge from anions to cations, so they compare only between sites with like neighbours, and to about 0.03 electron. So small an imbalance says little about the gradient."]}, "run_times": {"this_property": ["r²SCAN single point with electric field gradients (10 atoms, 7×7×7 k-mesh): 3 s on 4 vCPUs (AMD EPYC).", "r²SCAN single point (10 atoms, 7×7×7 k-mesh): 4 s on 4 vCPUs (AMD EPYC).", "Together these used 28 vCPU-seconds."]}}